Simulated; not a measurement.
{"formula": "BiTeI", "space_group": "P2_1/m", "property": "point defect", "of": {"defect": "F on Te's site"}, "method": {"name": "HSE06 supercell at one k-point, with the atoms held where r²SCAN+rVV10 left them after a search in PBEsol, and corrected for its size", "program": "VASP 6.6.1, with our DFT code for the band gap and the permittivities, and pydefect 0.10.1 for the correction"}, "notes": ["Charges from +1 to −1 were calculated, in a supercell of 48 atoms whose images lie 13.5 Å apart. There, at one mean-value k-point, away from Γ, VASP relaxed eleven defect structures with PBEsol, and then, with r²SCAN+rVV10, the best at each charge that the defect held. A relaxation stops, often at its first step in the second functional, once it is predicted to gain under 4 meV more in the first or 8 meV in the second, and that gain is counted. One that runs out of steps may have up to 50 meV left. The size correction (after Kumagai and Oba) uses a static permittivity of 8 to 36 by axis.", "Only the nearest neighbours are listed, so longer bonds may be left out.", "The remaining notes are on the crystal's structure and ground state.", "Without spin–orbit coupling, the gap in r²SCAN+rVV10 of a compound of Pb, Bi or Po can be far wider than the real one, as it is in PbTe and Bi₂Te₃.", "With spin–orbit coupling a gap in r²SCAN+rVV10 is usually too narrow, so it needn't be nearer the real one than the gap without."], "values": {"host_band_gap_eV": 1.73, "stable_charges": [1, -1], "transition_levels": [{"charges": "+1/-1", "above_valence_band_eV": 1.2, "below_conduction_band_eV": 0.53}]}, "structure": {"cell": {"a": 6.97, "b": 4.36, "c": 7.677, "beta": 90.81}, "sites": [["Bi", "2e", 0.0129, 0.25, 0.2288], ["Te", "2e", 0.7359, 0.25, 0.9208], ["I", "2e", 0.273, 0.25, 0.5887]], "relaxed_in": "r²SCAN+rVV10", "starting_structure": "a calculated one from the Alexandria database"}, "ground_state": {"method": "r²SCAN+rVV10", "program": "our DFT code", "energy_above_hull_meV_per_atom": 10, "magnetic_order": "none"}, "notes_on_the_results": {"notes": ["VASP then ran HSE06 on four of the defect's structures and on the perfect cell, with the atoms held. Those are the states that were stable in r²SCAN or might become so, and the hybrid hasn't tested any other charge. The valence-band top is the perfect cell's highest level, moved by r²SCAN's step from its k-point to the true top, and the gap of 1.7 eV is HSE06's by our DFT code. These values leave out spin–orbit coupling, which narrows the ground state's gap by 1.02 eV.", "As the Fermi level rises through the gap, the defect's charge goes from +1 to −1. (+1/−1) lies 1.20 eV above the valence-band top and 0.53 eV below the conduction-band bottom. It takes more than one electron at once (negative U), and there the charge 0 lies 0.23 eV higher.", "Counting from the valence-band top, the study from r²SCAN+rVV10's energies, in the same gap, has (+1/−1) at 1.15 eV.", "At a charge of +1, it has 3 Bi at 2.45 to 2.54 Å, where Te had 3 Bi at 3.03 Å, and lies 1.1 Å off the site. At a charge of −1, it has 2 Bi at 2.18 to 2.59 Å, where Te had 3 Bi at 3.03 Å (of which 1 Bi is now 3.40 Å away), and lies 1.2 Å off the site.", "The remaining notes are on the crystal's structure and ground state.", "The crystal lies 10 meV per atom above another structure of this formula, one from the Materials Project in space group P3m1."], "on_the_method": {"known_error": "Twenty donors' levels were 0.13 eV from measured ones on average, but the eight deeper than 0.1 eV were 0.3 off and the worst 1.2."}}, "run_times": {"this_property": ["Our DFT code, r²SCAN single point, 2 runs (6 atoms): 10 s (48 k-points) and 14 s (168 k-points) on 4 vCPUs (Intel Xeon).", "Our DFT code, r²SCAN single point with band energies, 4 runs (6 atoms): from 11 s (105 k-points, bands at 4 k-points) to 26 s (48 k-points, bands at 95 k-points) on 4 vCPUs (Intel Xeon), summing to 65 s.", "Our DFT code, HSE06 single point with band energies (6 atoms, 48 k-points, bands at 5 k-points): 60 s on 16 vCPUs (AMD EPYC).", "Our DFT code, r²SCAN DFPT Γ-point phonons, permittivity and Born charges with their ground state (6 atoms, 72 k-points, 270-point k-mesh for the density and further k-points of its own for the field's response): 55 s on 16 vCPUs (AMD EPYC).", "pydefect, finite-size charge corrections, 18 runs: 2 to 5 s each on 4 vCPUs (AMD EPYC), summing to 68 s.", "Its runs, timed or not, include those on the perfect crystal, and the semilocal search for the defect's structures."]}}